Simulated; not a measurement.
{"formula": "SrPt6Al12", "space_group": "R-3m", "property": "orbital make-up of the electronic states", "method": {"name": "r²SCAN, with Löwdin's projections of the states", "program": "our DFT code", "known_error": "In our tests on 61 crystals, our DFT code and VASP agreed within 0.05 eV on a centre and 1 point on a share nine times in ten, but another choice of orbitals often changes a share by 10 to 60% of itself, and typically moves a centre by 0.1 eV, or by 0.3 for an early metal's d and 0.7 for a metal's p."}, "notes": ["Our DFT code projects the states on free atoms' orbitals, made orthogonal by Löwdin's method, and our own script averages over energy, so counts and shares are approximate.", "A shell's centre is the mean energy of the middle 80% of its filled states, over all its element's atoms, and its marks are the means around their 10% and 90% points. Its count includes its share of the bonds, so a formally empty shell has one too.", "Energies are from the Fermi level, and states are counted down to −12 eV, or −17 for Al 3p. A shell may have gaps between its marks, so its centre is a mean and needn't be a level. Weight in a distant band can pull a mark far out, and the centre too.", "Densities of states are of both spins, and are converged to about 5%, except beside narrow peaks and in dips. Those at the Fermi level are averaged over about 0.1 eV, so beside a steep edge they take in its tail.", "The rest of the states lies in shells that aren't named, such as most elements' outer s, or in no orbital, as between the atoms. Most metals' empty p shells aren't projected on, so their neighbours' counts and shares take in part of that weight.", "The empty d shell of Sr is projected on for the shares, and not for the counts.", "The d shell of Sr is wide enough to take in part of the neighbours' states, so its weight at the Fermi level can be too high.", "These states are calculated without spin–orbit coupling, which would split Pt 5d."], "values": {"filled_shells": {"Pt 5d": {"electrons_per_atom": 9.0, "centre_eV": -4.72, "lower_mark_eV": -6.4, "upper_mark_eV": -2.9}, "Al 3p": {"electrons_per_atom": 2.2, "centre_eV": -4.22, "lower_mark_eV": -8.4, "upper_mark_eV": -0.9}}, "states_at_the_fermi_level_per_eV_per_atom": 0.12, "mean_states_per_eV_per_atom_in_ranges_from_the_fermi_level": {"−1.5 to 0 eV": 0.26, "−0.3 to 0 eV": 0.22, "0 to 0.3 eV": 0.2, "0 to 1.5 eV": 0.27}, "shares_at_the_fermi_level_percent": {"Al 3p": 54, "Pt 5d": 16, "Sr 4d": 4, "the rest": 25}, "states_at_the_fermi_level_per_eV_per_atom_of_its_element": {"Sr 4d": 0.099, "Pt 5d": 0.059, "Al 3p": 0.099}}, "structure": {"cell": {"a": 11.453, "c": 8.621}, "sites": [["Sr", "3a", 0, 0, 0], ["Pt", "18h", 0.1417, 0.8583, 0.5849], ["Al", "18g", 0.3825, 0, 0.5], ["Al", "18h", 0.0871, 0.9129, 0.3205]], "relaxed_in": "r²SCAN", "starting_structure": "a calculated one from the Alexandria database"}, "ground_state": {"method": "r²SCAN", "program": "our DFT code", "energy_above_hull_meV_per_atom": 79, "magnetic_order": "none"}, "notes_on_the_results": {"notes": ["Within 1.5 eV of the Fermi level the density of states, per eV and atom and averaged over about 0.1 eV, is highest (0.41) at −1.45 eV. Within 1.5 eV of the Fermi level it is lowest (0.11) at −0.05 eV."]}, "run_times": {"this_property": ["Our DFT code, r²SCAN single point with density of states, 2 runs (19 atoms, 6×6×6 k-mesh, 10×10×10 k-mesh for the density of states): 21 to 22 s each on 16 vCPUs (AMD EPYC).", "Of these, the runs added for the analysis of the shells (methods run: r²SCAN) used 5.6 vCPU-minutes.", "Of these, the runs added for the analysis of the Fermi level (methods run: r²SCAN) used 5.9 vCPU-minutes.", "A calculation may also rest on runs that weren't added for it."]}}